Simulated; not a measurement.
{"formula": "Ti2Pd9Sn", "space_group": "P4/mmm", "property": "electric field gradients and quadrupole couplings", "method": {"name": "r²SCAN", "program": "our DFT code", "known_error": "In our tests on 74 crystals, 83 quadrupole couplings of various elements lay typically 10% from the measured ones, and within 25% four times in five, though small ones can be far off."}, "notes": ["The gradients are for atoms at rest. Vzz is the tensor's principal value of largest size. A coupling is the size of eQVzz/h, for the isotope's tabulated quadrupole moment Q (Stone, IAEA, INDC(NDS)-0833, 2021). A site's number counts its element's sites in the structure's order.", "Spin–orbit coupling is left out, which can move the gradients at and beside Sn. In our tests it moved some heavy elements' by next to nothing, and Bi's in Bi₂Se₃ by over half."], "caution": "Some of these results are doubtful; see the notes after them.", "structure": {"cell": {"a": 3.928, "c": 11.798}, "sites": [["Ti", "2g", 0, 0, 0.3357], ["Pd", "1c", 0.5, 0.5, 0], ["Pd", "2e", 0, 0.5, 0.5], ["Pd", "2h", 0.5, 0.5, 0.3372], ["Pd", "4i", 0, 0.5, 0.1761], ["Sn", "1a", 0, 0, 0]], "relaxed_in": "r²SCAN", "starting_structure": "a calculated one from the Alexandria database"}, "values": {"sites": {"Ti": {"Vzz_1e21_V_per_m2": 0.09, "asymmetry": 0.0, "Vzz_axis": "along c", "isotope": "49Ti", "quadrupole_coupling_size_MHz": 0.52, "highest_NQR_line_MHz": 0.111}, "Pd1": {"Vzz_1e21_V_per_m2": -8.72, "asymmetry": 0.0, "isotope": "105Pd", "quadrupole_coupling_size_MHz": 139, "highest_NQR_line_MHz": 41.7}, "Pd2": {"Vzz_1e21_V_per_m2": -7.7, "asymmetry": 0.0, "isotope": "105Pd", "quadrupole_coupling_size_MHz": 123, "highest_NQR_line_MHz": 36.9}, "Pd3": {"Vzz_1e21_V_per_m2": -8.27, "asymmetry": 0.0, "isotope": "105Pd", "quadrupole_coupling_size_MHz": 132, "highest_NQR_line_MHz": 39.6}, "Pd4": {"Vzz_1e21_V_per_m2": -9.29, "asymmetry": 0.16, "isotope": "105Pd", "quadrupole_coupling_size_MHz": 148, "highest_NQR_line_MHz": 44.3}, "Sn": {"Vzz_1e21_V_per_m2": 1.36, "asymmetry": 0.0}}}, "ground_state": {"method": "r²SCAN", "program": "our DFT code", "energy_above_hull_meV_per_atom": 0, "magnetic_order": "none"}, "notes_on_the_results": {"notes": ["At Ti, a coarser mesh of k-points changes the gradient by 15%.", "The gradient at Pd1, Pd2, Pd3 and Pd4 is what is left of large parts that cancel. In our repeats of gradients over 0.3 × 10²¹ V/m² that passed our other checks, our DFT code's and VASP's sizes differed by over a quarter at 3 of 36 sites of Pd and 12 of 55 of Pt.", "At Pd1, Pd2, Pd3, Pd4 and Sn, a coarser mesh of k-points may change the gradient by up to a quarter, or by 0.04 × 10²¹ V/m² where it is small."]}, "run_times": {"this_property": ["Our DFT code, r²SCAN single point with electric field gradients (12 atoms, 1,014 k-points): 16 s on 16 vCPUs (AMD EPYC).", "Our DFT code, r²SCAN single point with electric field gradients (12 atoms, 486 k-points): 23 s on 4 vCPUs (AMD EPYC).", "Together these used 5.8 vCPU-minutes."]}}